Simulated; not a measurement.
{"formula": "Rb8Br4Cl3", "space_group": "C2/m", "property": "a calculation that gave no result", "of": {"calculation": "a fit to the energies of spin orders", "settings": {"transition": "Curie"}}, "method": {"name": "a fit to the energies of spin orders, for the crystal as relaxed in r²SCAN+rVV10", "program": "The DFT code for the ground state"}, "notes": ["The remaining notes are on the crystal's structure and ground state.", "r²SCAN+rVV10 can choose the wrong magnetic order, or give one to a crystal that really has none."], "caution": "The crystal's structure or ground state is in some doubt; see the notes after the results.", "structure": {"cell": {"a": 13.466, "b": 13.468, "c": 9.526, "beta": 135}, "sites": [["Rb", "4g", 0, 0.2541, 0], ["Rb", "4h", 0, 0.2478, 0.5], ["Rb", "4i", 0.2518, 0, 0.508], ["Rb", "4i", 0.2522, 0, 0.9958], ["Br", "2a", 0, 0, 0], ["Br", "2d", 0, 0.5, 0.5], ["Br", "4e", 0.25, 0.25, 0], ["Cl", "2b", 0, 0.5, 0], ["Cl", "4f", 0.25, 0.25, 0.5]], "relaxed_in": "r²SCAN+rVV10", "starting_structure": "a calculated one from the Alexandria database"}, "ground_state": {"method": "r²SCAN+rVV10", "program": "dft", "energy_above_hull_meV_per_atom": 32, "magnetic_order": "ferromagnetic", "kind_of_order_is_decided_in_this_method": false}, "notes_on_the_results": {"notes": ["The calculation in r²SCAN+rVV10 gave no ordering temperature. The couplings were to be fitted to the energies of collinear orders. 13 runs were made, in cells of up to 30 atoms, of which 9 are left out, for moments that changed their sizes or directions. The k-meshes have 18 to 27 points. That leaves too few to fix the couplings, so there are no values. Spins that turn over or change size with their order don't follow a Heisenberg model.", "The remaining notes are on the crystal's structure and ground state.", "The magnetic order is undecided, since a rougher run with opposed spins, which are slight within the atomic spheres, ended near or below parallel spins and wasn't followed up.", "In r²SCAN+rVV10, a gap as narrow as this crystal's is often half the real one, or less."]}, "run_times": {"this_calculation": ["r²SCAN+rVV10 single point, 13 runs (spin-polarised): from 8 s to 34 s (both of those: 15 atoms, 3×3×3 k-mesh) on 16 vCPUs (Intel Xeon), summing to 4.7 min."]}}